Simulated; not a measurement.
{"formula": "Sr2IrPdGa4", "space_group": "Amm2", "property": "orbital make-up of the electronic states", "method": {"name": "r²SCAN, with Löwdin's projections of the states", "program": "our DFT code", "known_error": "In our tests on 61 crystals, our DFT code and VASP agreed within 0.05 eV on a centre and 1 point on a share nine times in ten, but another choice of orbitals often changes a share by 10 to 60% of itself, and typically moves a centre by 0.1 eV, or by 0.3 for an early metal's d and 0.7 for a metal's p."}, "notes": ["Our DFT code projects the states on free atoms' orbitals, made orthogonal by Löwdin's method, and our own script averages over energy, so counts and shares are approximate.", "A shell's centre is the mean energy of the middle 80% of its filled states, over all its element's atoms, and its marks are the means around their 10% and 90% points. Its count includes its share of the bonds, so a formally empty shell has one too.", "Energies are from the Fermi level, and states are counted down to −12 eV, or −17 for Ga 4s and Ga 4p. A shell may have gaps between its marks, so its centre is a mean and needn't be a level. Weight in a distant band can pull a mark far out, and the centre too.", "Densities of states are of both spins, and are converged to about 5%, except beside narrow peaks and in dips. Those at the Fermi level are averaged over about 0.1 eV, so beside a steep edge they take in its tail.", "The rest of the states lies in shells that aren't named, such as most elements' outer s, or in no orbital, as between the atoms. Most metals' empty p shells aren't projected on, so their neighbours' counts and shares take in part of that weight.", "The empty d shell of Sr is projected on for the shares, and not for the counts.", "The d shell of Sr is wide enough to take in part of the neighbours' states, so its weight at the Fermi level can be too high.", "These states are calculated without spin–orbit coupling, which would split Ir 5d."], "values": {"filled_shells": {"Ir 5d": {"electrons_per_atom": 8.2, "centre_eV": -2.64, "lower_mark_eV": -4.7, "upper_mark_eV": -1.1}, "Pd 4d": {"electrons_per_atom": 9.3, "centre_eV": -3.57, "lower_mark_eV": -4.9, "upper_mark_eV": -2.3}, "Ga 4s": {"electrons_per_atom": 1.3, "centre_eV": -6.37, "lower_mark_eV": -9.0, "upper_mark_eV": -1.7}, "Ga 4p": {"electrons_per_atom": 2.3, "centre_eV": -2.81, "lower_mark_eV": -6.9, "upper_mark_eV": -0.4}}, "states_at_the_fermi_level_per_eV_per_atom": 0.47, "mean_states_per_eV_per_atom_in_ranges_from_the_fermi_level": {"−1.5 to 0 eV": 0.51, "−0.3 to 0 eV": 0.45, "0 to 0.3 eV": 0.45, "0 to 1.5 eV": 0.39}, "shares_at_the_fermi_level_percent": {"Ga 4p": 47, "Sr 4d": 22, "Ir 5d": 15, "Ga 4s": 6, "Pd 4d": 4, "the rest": 7}, "states_at_the_fermi_level_per_eV_per_atom_of_its_element": {"Sr 4d": 0.4, "Ir 5d": 0.56, "Pd 4d": 0.16, "Ga 4s": 0.052, "Ga 4p": 0.44}}, "structure": {"cell": {"a": 7.347, "b": 4.187, "c": 11.235}, "sites": [["Sr", "2a", 0, 0, 0], ["Sr", "2b", 0.5, 0, 0.1069], ["Ir", "2a", 0, 0, 0.2714], ["Pd", "2b", 0.5, 0, 0.8349], ["Ga", "4c", 0.1882, 0, 0.7268], ["Ga", "4c", 0.3039, 0, 0.3817]], "relaxed_in": "r²SCAN", "starting_structure": "a calculated one from the Open Quantum Materials Database"}, "ground_state": {"method": "r²SCAN", "program": "our DFT code", "energy_above_hull_meV_per_atom": 37, "magnetic_order": "none"}, "notes_on_the_results": {"notes": ["Within 1.5 eV of the Fermi level the density of states, per eV and atom and averaged over about 0.1 eV, is highest (0.60) at −0.70 eV. Within 1.5 eV of the Fermi level it is lowest (0.29) at the upper end of that range."]}, "run_times": {"this_property": ["Our DFT code, r²SCAN single point with density of states, 2 runs (8 atoms, 405 k-points, 2,601-point k-mesh for the density of states): 51 to 52 s each on 16 vCPUs (AMD EPYC).", "Of these, the runs added for the analysis of the shells (methods run: r²SCAN) used 14 vCPU-minutes.", "Of these, the runs added for the analysis of the Fermi level (methods run: r²SCAN) used 14 vCPU-minutes.", "A calculation may also rest on runs that weren't added for it."]}}